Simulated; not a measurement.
{"formula": "CoIrSi", "space_group": "P4/nmm", "property": "Bader charges", "method": {"name": "r²SCAN, with Bader's analysis of the density", "program": "our DFT code", "known_error": "In our tests on over 100 crystals, our DFT code's and VASP's mean charges of an element differed by 0.01 e in the median, and by about 0.3 e at most, in perchlorates, where our DFT code's match a calculation with all the electrons."}, "notes": ["A Bader charge is not an oxidation state: in a salt it's usually smaller, and in an alloy it also counts how the atoms share the space.", "Our own script averages the atoms' charges, and gives any maximum of the density on a bond between two like atoms of a non-metal or metalloid to those atoms.", "Electrons between the atoms, as in an electride, count as an atom's unless the density has a maximum there.", "The values leave out spin–orbit coupling.", "The remaining notes are on the crystal's structure and ground state.", "r²SCAN puts the magnetic metals Cr, Fe and Co too low in energy beside many of their compounds, so one that has been made can seem unstable, most of all where that element is among its competing phases.", "r²SCAN can give a metal moments that are too large, or that the real one lacks, and can choose the wrong order."], "caution": "The crystal's structure or ground state is in some doubt; see the notes after the results.", "structure": {"origin_choice": 2, "cell": {"a": 3.569, "c": 5.835}, "sites": [["Co", "2a", 0.75, 0.25, 0], ["Ir", "2c", 0.25, 0.25, 0.3458], ["Si", "2c", 0.25, 0.25, 0.7463]], "relaxed_in": "r²SCAN", "starting_structure": "a calculated one from the Alexandria database"}, "values": {"mean_charges_e": {"Co": -0.02, "Ir": -0.86, "Si": 0.88}, "mean_basin_volumes_Å3": {"Co": 9.9, "Ir": 18.1, "Si": 9.1}}, "ground_state": {"method": "r²SCAN", "program": "our DFT code", "energy_above_hull_meV_per_atom": 115, "magnetic_order": "ferromagnetic"}, "notes_on_the_results": {"notes": ["The remaining notes are on the crystal's structure and ground state.", "Another structure of this formula, one built by analogy with a form of MnIrSi, in space group Pnma, lies 83 meV per atom below the crystal."]}, "run_times": {"this_property": ["Our DFT code, r²SCAN single point with Bader charges (6 atoms, 1,536 k-points, spin-polarised): 2.0 min on 4 vCPUs (Intel Xeon)."]}}